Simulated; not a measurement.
{"material": "amorphous Sc₂Ti₂O₇ on monolayer MoS₂", "family": "amorphous insulators on monolayer channels", "design": {"channel": "MoS2", "host": "Ti", "guest": "Sc", "share": 0.5, "nitrogen": 0}, "what": "one periodic stack of amorphous Sc₂Ti₂O₇ and monolayer MoS₂, with two interfaces", "formula": "Mo12Sc22Ti22H8O81S24", "method": "A stack is periodic, with one perfect trigonal prismatic sheet of 12 formula units between the two faces of a film of the insulator. The film was melted and quenched alone by the learned potential PET-MAD, with every mass set to 25 u, and four hydrogens on each face, which extra anions balance (two H₂O in an oxide). Restraints kept it within 21 Å, the anions apart, and each hydrogen on an anion near its face. That potential, with D3's dispersion, laid the sheet on the film and set the stack's height. Then r²SCAN+rVV10 relaxed its atoms for up to about eight steps at Γ, and r²SCAN at one other k-point lined up the sheet and the film's middle by the potentials at their atoms. The insulator's edges are medians over 6 cells of the glass alone, which PET-MAD quenched and r²SCAN relaxed. They are from PBE0 with 1/ε∞ of exact exchange, in one snapshot of PET-MAD's zero-point and 300 K vibrations. The sheet is cut from the 2H crystal, as r²SCAN+rVV10 relaxes that. Its edges are the free sheet's in HSE06, each moved as spin–orbit coupling moves r²SCAN's. The code is our DFT code, but for the crystal, the spin–orbit shifts and the glass's ε∞, which are VASP's.", "check_against_measurements": {"summary": "This method failed its check, against 20 barriers for holes by photoemission on MoS₂ and WS₂ of one or more layers. A change of insulator was 1.31 eV off (root mean square), where 0.5 was allowed and predicting no change gives 1.28. The values were 1.0 eV off, and the worst, one each of TiO₂ and ZnO, 2.5 eV. Three changes of channel on silica were 0.95 eV off, against 0.57. Six conduction edges by internal photoemission were from 0.4 eV too low to 1.4 eV too high. These figures are from before hydrogen was tethered to the anions in the melt. The channel's gap, which the barrier for electrons subtracts, is unchecked, as are the density, the permittivity and the bonds.", "properties": {}}, "caveats": ["The barriers rest on the dipoles of the film's faces, which the potential and the assumed amount of hydrogen set, and the standard errors leave that out. The potential feels no long-range field, and nothing keeps a film unpolarised. So a stack's barriers are for the film's middle, between faces whose own can differ by 2 eV. An insulator that is grown on a sheet may meet it quite differently, and its screening of the sheet's gap isn't included.", "A stack has a gap if r²SCAN gives it over 0.3 eV at its one k-point. The others are averaged in, and the mean is unsound if they are the majority.", "By our own rule, a cell is partly crystallised if its cations' strongest Bragg peak is over half a perfect crystal's. Glassy ones have 0.15 to 0.4 of it, and some lie between.", "The hybrid's gaps of these glasses can miss those of real films by about 2 eV either way. Silica's is 9.9 eV against a measured 8.9 (Afanas'ev and Stesmans, 2000).", "The quick quench leaves defects in some films, such as molecules of water, or silicon with under four anions."], "against_photoemission": "This very pair wasn't compared. In the check's TiO₂ on monolayer MoS₂, the barrier for holes is within 0.1 eV of one group's measured value. In the check's TiO₂ on multilayer MoS₂, the barrier for holes is 2.49 eV above one group's measured value. Those two groups' measurements conflict by about 2.5 eV, once the calculated change with thickness is allowed for. This design may miss by another amount.", "this_stack": {"electron_barrier_ev": 1.208, "hole_barrier_ev": 1.786, "r2scan_gap_at_one_k_point_ev": 2.116}, "mean_of_all_stacks": {"electron_barrier_ev": 1.314, "hole_barrier_ev": 1.682, "percent_with_a_gap": 100.0}, "partly_crystallised": false, "strongest_bragg_peak_of_the_cations": 0.309, "closest_pair_across_without_hydrogen": {"atoms": "S–O", "angstrom": 2.91}, "hydrogens_on_no_anion": 0, "oxygens_with_two_or_more_hydrogens": 1, "quench_ps": 15.0, "structure_from_learned_potential": {"lattice_angstrom": [[11.0, 0.0, 0.0], [-5.5, 9.526, 0.0], [0.0, 0.0, 23.322]], "sites_fractional": [["Mo", 0.1734, 0.6861, 0.0602], ["S", 0.8394, 0.3553, 0.9944], ["S", 0.8396, 0.3557, 0.1255], ["Mo", 0.3399, 0.0201, 0.0602], ["S", 0.0064, 0.6875, 0.9943], ["S", 0.0074, 0.6873, 0.1272], ["Mo", 0.1757, 0.1867, 0.0604], ["S", 0.8407, 0.8528, 0.9938], ["S", 0.8402, 0.8527, 0.1273], ["Mo", 0.3402, 0.5194, 0.0602], ["S", 0.0088, 0.1857, 0.9946], ["S", 0.0094, 0.1867, 0.1264], ["Mo", 0.507, 0.853, 0.0598], ["S", 0.1736, 0.5191, 0.9934], ["S", 0.1738, 0.5199, 0.1268], ["Mo", 0.5068, 0.3538, 0.0605], ["S", 0.1733, 0.0198, 0.9937], ["S", 0.1741, 0.0203, 0.1274], ["Mo", 0.6737, 0.6862, 0.0604], ["S", 0.3409, 0.3536, 0.9936], ["S", 0.3407, 0.3541, 0.1272], ["Mo", 0.8415, 0.0191, 0.0605], ["S", 0.5072, 0.6861, 0.9935], ["S", 0.5068, 0.6867, 0.1267], ["Mo", 0.6727, 0.1872, 0.0601], ["S", 0.34, 0.8533, 0.9933], ["S", 0.3407, 0.8535, 0.1267], ["Mo", 0.8392, 0.5219, 0.0605], ["S", 0.5064, 0.1871, 0.9933], ["S", 0.5067, 0.1872, 0.1272], ["Mo", 0.0073, 0.8538, 0.0607], ["S", 0.673, 0.5201, 0.9936], ["S", 0.6727, 0.5204, 0.1274], ["Mo", 0.0075, 0.3536, 0.0601], ["S", 0.6754, 0.0212, 0.9939], ["S", 0.6747, 0.0208, 0.1259], ["O", 0.6593, 0.4991, 0.6054], ["O", 0.3849, 0.8859, 0.4387], ["O", 0.3692, 0.3194, 0.7883], ["O", 0.7977, 0.9783, 0.4168], ["Sc", 0.8616, 0.6224, 0.7613], ["O", 0.6677, 0.4793, 0.8025], ["O", 0.1226, 0.1156, 0.8079], ["O", 0.8732, 0.9651, 0.7416], ["Sc", 0.9485, 0.7815, 0.5111], ["Sc", 0.6769, 0.2994, 0.7719], ["Ti", 0.535, 0.4728, 0.7542], ["O", 0.3499, 0.8149, 0.3047], ["Sc", 0.3727, 0.1374, 0.6849], ["Ti", 0.7352, 0.4704, 0.4456], ["O", 0.6438, 0.9423, 0.6208], ["O", 0.2021, 0.3929, 0.5873], ["O", 0.4028, 0.5977, 0.3284], ["O", 0.1055, 0.4944, 0.5011], ["O", 0.9772, 0.7993, 0.8096], ["O", 0.987, 0.2643, 0.7708], ["O", 0.5861, 0.9591, 0.2553], ["O", 0.3546, 0.2464, 0.6124], ["O", 0.5675, 0.9335, 0.8708], ["O", 0.7709, 0.2671, 0.7024], ["O", 0.6308, 0.5743, 0.4288], ["Ti", 0.2384, 0.1808, 0.3485], ["Ti", 0.422, 0.2805, 0.4493], ["O", 0.9302, 0.1714, 0.6528], ["O", 0.3295, 0.103, 0.4207], ["Ti", 0.1707, 0.2984, 0.7687], ["O", 0.6856, 0.7625, 0.3547], ["Sc", 0.8359, 0.9894, 0.593], ["Ti", 0.7996, 0.6563, 0.6424], ["O", 0.1257, 0.7493, 0.4973], ["O", 0.215, 0.4617, 0.8121], ["O", 0.5232, 0.1293, 0.6372], ["Sc", 0.807, 0.1043, 0.7301], ["O", 0.2886, 0.2603, 0.5081], ["Sc", 0.0026, 0.4184, 0.4158], ["O", 0.8889, 0.4497, 0.7866], ["Ti", 0.2352, 0.0844, 0.5707], ["Ti", 0.2427, 0.9251, 0.4695], ["O", 0.1501, 0.4733, 0.2712], ["O", 0.9008, 0.1446, 0.5269], ["Sc", 0.9816, 0.4404, 0.7044], ["Ti", 0.8781, 0.926, 0.3437], ["Sc", 0.3167, 0.6817, 0.4727], ["O", 0.1088, 0.5809, 0.6267], ["Sc", 0.4662, 0.4337, 0.5672], ["O", 0.8123, 0.3218, 0.4596], ["O", 0.2374, 0.969, 0.631], ["O", 0.9011, 0.265, 0.8872], ["O", 0.5459, 0.7759, 0.4551], ["O", 0.586, 0.0554, 0.3638], ["Sc", 0.1153, 0.7651, 0.6631], ["O", 0.1784, 0.4242, 0.6991], ["O", 0.4653, 0.591, 0.6169], ["O", 0.9707, 0.7969, 0.7003], ["Sc", 0.7382, 0.135, 0.3035], ["O", 0.471, 0.6025, 0.746], ["O", 0.5919, 0.3187, 0.397], ["O", 0.1148, 0.6549, 0.7402], ["Ti", 0.04, 0.2913, 0.2844], ["O", 0.7171, 0.1479, 0.8071], ["O", 0.2211, 0.9803, 0.7494], ["Ti", 0.1927, 0.3774, 0.5058], ["O", 0.68, 0.2769, 0.2813], ["O", 0.9405, 0.8166, 0.3092], ["O", 0.8892, 0.2358, 0.2318], ["Ti", 0.2507, 0.6291, 0.3209], ["O", 0.9364, 0.2936, 0.345], ["Ti", 0.9922, 0.731, 0.3625], ["O", 0.9707, 0.7194, 0.5942], ["O", 0.3533, 0.7473, 0.5584], ["O", 0.0625, 0.0596, 0.38], ["O", 0.1097, 0.9845, 0.4992], ["O", 0.1984, 0.5888, 0.3964], ["O", 0.3726, 0.7328, 0.6729], ["O", 0.1657, 0.8568, 0.3853], ["Ti", 0.0165, 0.9447, 0.758], ["O", 0.1752, 0.2364, 0.2903], ["Sc", 0.1712, 0.8006, 0.815], ["O", 0.8337, 0.3545, 0.5802], ["O", 0.5817, 0.4771, 0.3011], ["O", 0.6187, 0.0672, 0.5174], ["Ti", 0.3055, 0.6095, 0.6132], ["O", 0.0952, 0.6289, 0.8694], ["Sc", 0.0204, 0.4227, 0.8377], ["O", 0.0663, 0.6457, 0.3077], ["Ti", 0.2978, 0.1115, 0.8103], ["O", 0.84, 0.5677, 0.5061], ["O", 0.3514, 0.0255, 0.531], ["O", 0.3616, 0.5231, 0.4941], ["Sc", 0.4883, 0.9655, 0.5883], ["O", 0.6987, 0.6314, 0.7131], ["O", 0.3538, 0.8044, 0.7975], ["O", 0.8868, 0.5399, 0.3944], ["O", 0.5517, 0.3376, 0.7071], ["Sc", 0.3008, 0.624, 0.7512], ["O", 0.2655, 0.9852, 0.862], ["Ti", 0.5253, 0.9683, 0.7983], ["Sc", 0.6013, 0.9771, 0.4379], ["O", 0.3652, 0.3489, 0.386], ["Ti", 0.7919, 0.2248, 0.5242], ["O", 0.6068, 0.9257, 0.7401], ["O", 0.5634, 0.3673, 0.5026], ["O", 0.3741, 0.1435, 0.3116], ["O", 0.7684, 0.7997, 0.6276], ["O", 0.8988, 0.7897, 0.4224], ["Ti", 0.5418, 0.574, 0.3529], ["Sc", 0.998, 0.5575, 0.5538], ["O", 0.8705, 0.0464, 0.2972], ["Sc", 0.9855, 0.0692, 0.4611], ["O", 0.0792, 0.2803, 0.4433], ["Ti", 0.116, 0.2432, 0.6427], ["O", 0.814, 0.8613, 0.5128], ["O", 0.1808, 0.1858, 0.7027], ["Sc", 0.6831, 0.3347, 0.6406], ["O", 0.4765, 0.1196, 0.7801], ["Sc", 0.5894, 0.7595, 0.6787], ["Sc", 0.3722, 0.9702, 0.3552], ["Ti", 0.5604, 0.3044, 0.3188], ["O", 0.0692, 0.085, 0.5938], ["Ti", 0.7114, 0.7761, 0.4432], ["O", 0.8579, 0.5271, 0.6801], ["H", 0.8822, 0.3099, 0.2125], ["H", 0.4902, 0.89, 0.2711], ["H", 0.5966, 0.9346, 0.2167], ["H", 0.9983, 0.57, 0.2844], ["H", 0.9244, 0.2027, 0.907], ["H", 0.0675, 0.6442, 0.9069], ["H", 0.4981, 0.8448, 0.8867], ["H", 0.7781, 0.1733, 0.8423]]}, "structure_after_r2scan": {"lattice_angstrom": [[11.0, 0.0, 0.0], [-5.5, 9.526, 0.0], [0.0, 0.0, 23.322]], "sites_fractional": [["Mo", 0.2255, 0.7489, 0.062], ["S", 0.8928, 0.4172, 0.9956], ["S", 0.8919, 0.4163, 0.1285], ["Mo", 0.3921, 0.0819, 0.0617], ["S", 0.0587, 0.7496, 0.9953], ["S", 0.0596, 0.7501, 0.1293], ["Mo", 0.2272, 0.2492, 0.0624], ["S", 0.8924, 0.916, 0.995], ["S", 0.8926, 0.9164, 0.1293], ["Mo", 0.3923, 0.5817, 0.0624], ["S", 0.061, 0.2495, 0.9958], ["S", 0.0606, 0.2489, 0.129], ["Mo", 0.5577, 0.9149, 0.0615], ["S", 0.2263, 0.5819, 0.9952], ["S", 0.226, 0.5828, 0.1292], ["Mo", 0.5595, 0.4159, 0.0622], ["S", 0.2257, 0.0829, 0.9951], ["S", 0.2264, 0.0822, 0.1293], ["Mo", 0.7261, 0.7494, 0.0622], ["S", 0.393, 0.4157, 0.9952], ["S", 0.3933, 0.4157, 0.1296], ["Mo", 0.8921, 0.0823, 0.062], ["S", 0.5586, 0.7479, 0.9951], ["S", 0.5591, 0.7493, 0.1291], ["Mo", 0.7251, 0.2484, 0.0616], ["S", 0.3912, 0.915, 0.9945], ["S", 0.3917, 0.9153, 0.1288], ["Mo", 0.8921, 0.5835, 0.0625], ["S", 0.5588, 0.249, 0.9947], ["S", 0.5588, 0.2483, 0.1289], ["Mo", 0.0592, 0.9166, 0.0622], ["S", 0.726, 0.5828, 0.9952], ["S", 0.7255, 0.5828, 0.1294], ["Mo", 0.0597, 0.416, 0.0623], ["S", 0.7243, 0.0811, 0.9949], ["S", 0.7237, 0.0805, 0.1278], ["O", 0.6442, 0.4809, 0.6053], ["O", 0.3738, 0.8723, 0.4382], ["O", 0.3521, 0.3006, 0.7875], ["O", 0.7853, 0.9625, 0.4159], ["Sc", 0.8454, 0.6019, 0.7616], ["O", 0.6505, 0.4594, 0.802], ["O", 0.1052, 0.0953, 0.8064], ["O", 0.8547, 0.9438, 0.7397], ["Sc", 0.9345, 0.7644, 0.5114], ["Sc", 0.6598, 0.2808, 0.7722], ["Ti", 0.5192, 0.4545, 0.7535], ["O", 0.3406, 0.8026, 0.3039], ["Sc", 0.3592, 0.1184, 0.6846], ["Ti", 0.7217, 0.4526, 0.4449], ["O", 0.6276, 0.9216, 0.6199], ["O", 0.1888, 0.3766, 0.5871], ["O", 0.3885, 0.5827, 0.3291], ["O", 0.0936, 0.4798, 0.5001], ["O", 0.9605, 0.7797, 0.809], ["O", 0.9699, 0.2442, 0.7718], ["O", 0.578, 0.9468, 0.2501], ["O", 0.3432, 0.2287, 0.6119], ["O", 0.5558, 0.9167, 0.8707], ["O", 0.7552, 0.2486, 0.7025], ["O", 0.6179, 0.5593, 0.4284], ["Ti", 0.224, 0.1665, 0.3473], ["Ti", 0.4068, 0.2651, 0.449], ["O", 0.9132, 0.1521, 0.6526], ["O", 0.3161, 0.0879, 0.4206], ["Ti", 0.155, 0.2809, 0.7679], ["O", 0.6715, 0.7461, 0.3545], ["Sc", 0.8202, 0.9708, 0.5922], ["Ti", 0.7848, 0.6379, 0.6425], ["O", 0.1109, 0.7321, 0.4962], ["O", 0.1967, 0.4435, 0.8117], ["O", 0.5093, 0.1111, 0.6369], ["Sc", 0.7912, 0.0859, 0.7305], ["O", 0.2738, 0.2434, 0.5079], ["Sc", 0.9912, 0.4038, 0.4144], ["O", 0.8719, 0.4306, 0.786], ["Ti", 0.2217, 0.0679, 0.5702], ["Ti", 0.2282, 0.9087, 0.4689], ["O", 0.1417, 0.4654, 0.2679], ["O", 0.8886, 0.1286, 0.526], ["Sc", 0.9659, 0.4224, 0.7039], ["Ti", 0.8627, 0.9098, 0.3428], ["Sc", 0.3057, 0.6666, 0.4713], ["O", 0.0945, 0.563, 0.6264], ["Sc", 0.4521, 0.4165, 0.5676], ["O", 0.8002, 0.3057, 0.4586], ["O", 0.2223, 0.9511, 0.6308], ["O", 0.8878, 0.2461, 0.8897], ["O", 0.5321, 0.7598, 0.454], ["O", 0.575, 0.041, 0.3626], ["Sc", 0.1011, 0.7477, 0.6631], ["O", 0.1594, 0.4035, 0.6997], ["O", 0.4512, 0.575, 0.6165], ["O", 0.9545, 0.7766, 0.7], ["Sc", 0.7272, 0.1218, 0.3021], ["O", 0.4549, 0.5844, 0.7449], ["O", 0.5774, 0.3031, 0.3961], ["O", 0.0985, 0.6367, 0.7404], ["Ti", 0.0319, 0.2851, 0.281], ["O", 0.7008, 0.1304, 0.8076], ["O", 0.2029, 0.9603, 0.749], ["Ti", 0.179, 0.3623, 0.5056], ["O", 0.6678, 0.2637, 0.2813], ["O", 0.9256, 0.7991, 0.3096], ["O", 0.8767, 0.2278, 0.2307], ["Ti", 0.2386, 0.6177, 0.3198], ["O", 0.9286, 0.2805, 0.3429], ["Ti", 0.9793, 0.7163, 0.3632], ["O", 0.9567, 0.7011, 0.5939], ["O", 0.34, 0.7323, 0.5576], ["O", 0.0485, 0.0444, 0.3788], ["O", 0.0958, 0.9674, 0.4985], ["O", 0.1853, 0.576, 0.3956], ["O", 0.3567, 0.7148, 0.6728], ["O", 0.154, 0.8434, 0.3851], ["Ti", 0.998, 0.9235, 0.7572], ["O", 0.162, 0.2247, 0.2894], ["Sc", 0.1552, 0.7821, 0.816], ["O", 0.8197, 0.3373, 0.5799], ["O", 0.5666, 0.4625, 0.3006], ["O", 0.6064, 0.0511, 0.5169], ["Ti", 0.2917, 0.5949, 0.6124], ["O", 0.076, 0.6082, 0.8693], ["Sc", 0.002, 0.4016, 0.8379], ["O", 0.0554, 0.6322, 0.3079], ["Ti", 0.2798, 0.0929, 0.8092], ["O", 0.8261, 0.5501, 0.5055], ["O", 0.3375, 0.0083, 0.5307], ["O", 0.3488, 0.5073, 0.4934], ["Sc", 0.4746, 0.9491, 0.5867], ["O", 0.6826, 0.6123, 0.7127], ["O", 0.3378, 0.7858, 0.7982], ["O", 0.8723, 0.5239, 0.3938], ["O", 0.5364, 0.3192, 0.7067], ["Sc", 0.2853, 0.6066, 0.7516], ["O", 0.2479, 0.9679, 0.8617], ["Ti", 0.5089, 0.9502, 0.7984], ["Sc", 0.5896, 0.9622, 0.4369], ["O", 0.3506, 0.3338, 0.3854], ["Ti", 0.7796, 0.2089, 0.5234], ["O", 0.5898, 0.9091, 0.7396], ["O", 0.5487, 0.3516, 0.5019], ["O", 0.3603, 0.1287, 0.3114], ["O", 0.7549, 0.7824, 0.6274], ["O", 0.8858, 0.7732, 0.4226], ["Ti", 0.5267, 0.5572, 0.3531], ["Sc", 0.9838, 0.5404, 0.5535], ["O", 0.8497, 0.0247, 0.2951], ["Sc", 0.973, 0.0533, 0.4604], ["O", 0.0666, 0.2654, 0.4428], ["Ti", 0.0996, 0.2256, 0.6423], ["O", 0.8011, 0.8458, 0.5121], ["O", 0.1668, 0.1695, 0.7018], ["Sc", 0.6692, 0.3167, 0.6402], ["O", 0.4589, 0.0992, 0.7786], ["Sc", 0.5752, 0.7413, 0.6783], ["Sc", 0.3606, 0.9563, 0.3548], ["Ti", 0.5462, 0.2899, 0.318], ["O", 0.0554, 0.0684, 0.5934], ["Ti", 0.698, 0.7598, 0.4426], ["O", 0.8432, 0.5087, 0.6795], ["H", 0.8656, 0.3021, 0.2136], ["H", 0.4851, 0.8792, 0.2678], ["H", 0.6091, 0.8939, 0.2276], ["H", 0.9892, 0.5631, 0.2817], ["H", 0.9076, 0.1742, 0.902], ["H", 0.0508, 0.6232, 0.9073], ["H", 0.4904, 0.8257, 0.8861], ["H", 0.7598, 0.1549, 0.843]]}, "definitions": "The barrier for holes is the channel's valence edge less the insulator's, and that for electrons is the insulator's conduction edge less the channel's. By our own rule, the glass's valence edge passes over one filled level for every 20 anions, which in oxides usually puts it 0.2 to 0.7 eV under the highest, and with nitrogen can put it further. Its conduction edge passes over up to as many empty levels that are spread over fewer than ten atoms.", "run_times": ["r²SCAN and HSE06 on the channel in our DFT code, 2 runs (3 to 12 atoms): 8 to 30 s each on 16 vCPUs (AMD EPYC, Intel Xeon).", "melt, quench and vibrations of the glass with PET-MAD, 6 runs (110 atoms): 2,311 to 3,301 s each on 4 vCPUs (AMD EPYC).", "r²SCAN relaxation of the glass in our DFT code, 6 runs (110 atoms): 186 to 826 s each on 16 vCPUs (AMD EPYC, Intel Xeon).", "levels of the glass in our DFT code, once with HSE06 and twice with dielectric-dependent PBE0, 6 runs (110 atoms): 238 to 871 s each on 16 vCPUs (AMD EPYC, Intel Xeon).", "melt and quench of the film with PET-MAD, 16 runs (133 atoms): 945 to 2,440 s each on 4 vCPUs (AMD EPYC, Intel Xeon).", "relaxation of the sheet on the film with PET-MAD and D3, 16 runs (169 atoms): 344 to 1,598 s each on 4 vCPUs (AMD EPYC, Intel Xeon).", "r²SCAN+rVV10 relaxation of the stack in our DFT code, 16 runs (169 atoms): 71 to 302 s each on 16 vCPUs (AMD EPYC, Intel Xeon)."]}